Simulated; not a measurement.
{"material": "amorphous Sc₀.₉Al₀.₁O₁.₅ on GaAs", "family": "amorphous insulators on silicon, germanium and other cubic channels", "design": {"channel": "GaAs", "host": "Sc", "guest": "Al", "share": 0.1, "nitrogen": 0}, "what": "one cell of amorphous Sc₀.₉Al₀.₁O₁.₅", "formula": "Al4Sc38O63", "method": "Quenched from the melt with the learned potential PET-MAD, which also gave the vibrations, and relaxed with its cell in r²SCAN (our DFT code). The gap with vibrations is from one snapshot, so its difference from the gap at rest is noisy. A gap is at Γ. It passes over one filled level for every 20 anions, and up to as many empty ones that are spread over fewer than ten atoms. Our DFT code is version 0.2.0, and VASP is version 6.6.1, in our patched build r10. PET-MAD gives forces in two ways, as the gradient of its energy and by a quicker direct prediction, which needn't agree with it. This cell was quenched with the gradient, and the glasses in the method's own check against measurements with the direct forces. The optical permittivity is from r²SCAN in VASP.", "check_against_measurements": {"summary": "This method failed its check, against internal photoemission from one group on 12 channels and photoemission from seven groups on silicon. Between channels, a change in the insulator's conduction edge over the channel's valence edge was 0.68 eV off (root mean square), where 0.5 was allowed and predicting no change gives 0.70. A change of insulator was 0.69 eV off for electrons, against 0.64, and 0.87 for holes, against 0.92. Without silica, both were about twice as far off as predicting no change. Against internal photoemission, the conduction edges of insulators other than silica lay 0.5 eV too low on silicon, on average, and 0.5 eV too high on germanium. Barriers for holes were 0.7 eV too high on average, and Al₂O₃'s and HfO₂'s on silicon 0.9 to 2.3 eV too high. Nine of the alloy channels weren't compared, SiGe among them. The channel's gap, which the barrier for electrons subtracts, is unchecked, as are the density, the permittivity and the bonds.", "properties": {}}, "caveats": ["By our own rule, a cell is partly crystallised if its cations' strongest Bragg peak is over half a perfect crystal's. Glassy ones have 0.15 to 0.4 of it, and some lie between.", "The hybrid's gaps of these glasses can miss those of real films by about 2 eV either way. Silica's is 9.9 eV against a measured 8.9 (Afanas'ev and Stesmans, 2000)."], "quench_ps": 13.8, "partly_crystallised": false, "density_g_cm3": 3.678, "optical_permittivity_zz": 4.176, "gap_ev": {"r2scan": 4.173, "hse06": 5.374, "dielectric_dependent_pbe0": 6.033, "dielectric_dependent_pbe0_with_vibrations": 5.618}, "cations": {"Al": {"anions_around": 4.25, "median_bond_angstrom": 1.783}, "Sc": {"anions_around": 5.895, "median_bond_angstrom": 2.108}}, "largest_force_left_ev_angstrom": 0.051, "structure_from_learned_potential": {"lattice_angstrom": [[10.868, 0.0, 0.0], [0.0, 10.868, 0.0], [0.0, 0.0, 10.868]], "sites_fractional": [["O", 0.9926, 0.6102, 0.2966], ["O", 0.9174, 0.0401, 0.1383], ["O", 0.9158, 0.3975, 0.4335], ["O", 0.5586, 0.6283, 0.8146], ["O", 0.3844, 0.4583, 0.5421], ["O", 0.5571, 0.3521, 0.7863], ["Sc", 0.3137, 0.1185, 0.3877], ["Sc", 0.6839, 0.7411, 0.7128], ["Sc", 0.5946, 0.7615, 0.3973], ["O", 0.3562, 0.9943, 0.5289], ["Sc", 0.2142, 0.8864, 0.9602], ["O", 0.7744, 0.5827, 0.6547], ["O", 0.1776, 0.5052, 0.4483], ["Sc", 0.74, 0.7192, 0.0216], ["Sc", 0.086, 0.1055, 0.1869], ["O", 0.4973, 0.5863, 0.3352], ["Sc", 0.4863, 0.0357, 0.8484], ["Sc", 0.8214, 0.5348, 0.3003], ["O", 0.6879, 0.1656, 0.2074], ["O", 0.361, 0.1612, 0.7689], ["Sc", 0.213, 0.5458, 0.9141], ["Sc", 0.2347, 0.0497, 0.6636], ["Sc", 0.4447, 0.3866, 0.9222], ["O", 0.8651, 0.3882, 0.1802], ["O", 0.9202, 0.8971, 0.3922], ["O", 0.176, 0.0475, 0.0327], ["Sc", 0.2119, 0.4897, 0.6404], ["O", 0.6003, 0.3886, 0.5755], ["O", 0.1874, 0.8055, 0.1304], ["O", 0.4484, 0.3656, 0.2309], ["Al", 0.8785, 0.7799, 0.4997], ["O", 0.1141, 0.2663, 0.0958], ["O", 0.656, 0.9, 0.2835], ["O", 0.9219, 0.1002, 0.6131], ["Sc", 0.1524, 0.7681, 0.709], ["O", 0.2886, 0.6859, 0.6109], ["Sc", 0.7386, 0.0338, 0.6011], ["O", 0.5916, 0.1385, 0.9631], ["O", 0.5975, 0.9251, 0.512], ["Al", 0.7513, 0.424, 0.0602], ["O", 0.4562, 0.0736, 0.233], ["O", 0.3543, 0.2591, 0.0223], ["O", 0.768, 0.6919, 0.411], ["Sc", 0.9972, 0.2505, 0.7242], ["Sc", 0.7113, 0.2452, 0.825], ["Sc", 0.779, 0.4237, 0.5602], ["Al", 0.0855, 0.6349, 0.4229], ["O", 0.5507, 0.8718, 0.771], ["O", 0.7081, 0.568, 0.1487], ["O", 0.8902, 0.7556, 0.1232], ["Sc", 0.028, 0.032, 0.4711], ["O", 0.8526, 0.5125, 0.9591], ["Sc", 0.5212, 0.8988, 0.144], ["Sc", 0.5169, 0.5442, 0.1517], ["O", 0.206, 0.7266, 0.3665], ["O", 0.7351, 0.1418, 0.4522], ["O", 0.5407, 0.7194, 0.0632], ["O", 0.2747, 0.712, 0.8981], ["O", 0.3078, 0.9028, 0.7582], ["O", 0.7064, 0.9082, 0.0562], ["O", 0.5263, 0.6922, 0.5629], ["O", 0.2273, 0.2674, 0.3075], ["Sc", 0.5935, 0.0623, 0.3683], ["Sc", 0.4331, 0.856, 0.6163], ["O", 0.5912, 0.3943, 0.0411], ["O", 0.805, 0.729, 0.8499], ["O", 0.0845, 0.3413, 0.8713], ["O", 0.4185, 0.8253, 0.2897], ["Sc", 0.5256, 0.2164, 0.1306], ["O", 0.3331, 0.4656, 0.7882], ["Sc", 0.197, 0.1947, 0.9296], ["Sc", 0.4872, 0.2406, 0.6406], ["O", 0.4156, 0.9249, 0.9859], ["Sc", 0.0537, 0.6798, 0.1421], ["O", 0.8194, 0.8609, 0.6321], ["O", 0.8352, 0.3438, 0.7205], ["O", 0.9892, 0.1742, 0.3448], ["Sc", 0.9861, 0.377, 0.0244], ["Sc", 0.7741, 0.0846, 0.0257], ["O", 0.1873, 0.9931, 0.3095], ["O", 0.6094, 0.1236, 0.7047], ["Sc", 0.962, 0.9713, 0.7622], ["O", 0.0074, 0.694, 0.549], ["Sc", 0.8179, 0.2551, 0.3203], ["O", 0.0934, 0.9243, 0.6178], ["O", 0.3596, 0.5076, 0.0442], ["O", 0.1006, 0.1065, 0.7922], ["O", 0.0974, 0.3535, 0.6184], ["O", 0.0915, 0.587, 0.7679], ["Sc", 0.5174, 0.3932, 0.404], ["Sc", 0.8975, 0.5762, 0.7944], ["Sc", 0.2703, 0.3653, 0.1576], ["Sc", 0.4537, 0.7533, 0.8998], ["O", 0.8092, 0.2787, 0.9825], ["Al", 0.2565, 0.8478, 0.2736], ["Sc", 0.8346, 0.8992, 0.2225], ["O", 0.0631, 0.848, 0.857], ["O", 0.698, 0.4063, 0.3656], ["O", 0.1077, 0.5198, 0.0672], ["Sc", 0.347, 0.6213, 0.4459], ["Sc", 0.5063, 0.5177, 0.6774], ["O", 0.4738, 0.208, 0.4535], ["Sc", 0.0929, 0.3178, 0.4347], ["O", 0.8248, 0.0773, 0.8407], ["O", 0.1723, 0.1519, 0.5145]]}, "structure_after_r2scan": {"lattice_angstrom": [[10.768, -0.185, 0.091], [-0.185, 10.76, 0.007], [0.091, 0.007, 11.009]], "sites_fractional": [["O", 0.9939, 0.6088, 0.2953], ["O", 0.9213, 0.0514, 0.1434], ["O", 0.9164, 0.3968, 0.433], ["O", 0.5469, 0.6075, 0.824], ["O", 0.383, 0.4632, 0.5385], ["O", 0.5574, 0.343, 0.7827], ["Sc", 0.313, 0.1183, 0.3869], ["Sc", 0.6791, 0.7368, 0.7184], ["Sc", 0.5952, 0.7648, 0.3991], ["O", 0.3555, 0.9942, 0.5316], ["Sc", 0.2135, 0.887, 0.9608], ["O", 0.7549, 0.5757, 0.6543], ["O", 0.1767, 0.5055, 0.4475], ["Sc", 0.7502, 0.7226, 0.024], ["Sc", 0.097, 0.1111, 0.1898], ["O", 0.4998, 0.589, 0.3372], ["Sc", 0.4822, 0.026, 0.8488], ["Sc", 0.8187, 0.5369, 0.302], ["O", 0.6858, 0.1704, 0.2054], ["O", 0.3614, 0.1556, 0.7702], ["Sc", 0.2042, 0.5369, 0.9061], ["Sc", 0.2328, 0.0512, 0.6631], ["Sc", 0.4577, 0.4144, 0.9147], ["O", 0.8673, 0.3907, 0.1808], ["O", 0.9166, 0.8986, 0.3968], ["O", 0.1868, 0.0519, 0.0317], ["Sc", 0.2104, 0.4904, 0.6384], ["O", 0.5959, 0.3812, 0.5711], ["O", 0.192, 0.8051, 0.1308], ["O", 0.4481, 0.3702, 0.2274], ["Al", 0.8749, 0.7774, 0.5019], ["O", 0.1189, 0.2666, 0.0896], ["O", 0.6585, 0.9037, 0.2838], ["O", 0.9199, 0.1014, 0.6145], ["Sc", 0.1499, 0.7687, 0.7159], ["O", 0.2847, 0.6929, 0.6077], ["Sc", 0.736, 0.0314, 0.594], ["O", 0.5918, 0.1309, 0.9646], ["O", 0.5935, 0.9275, 0.5094], ["Al", 0.7569, 0.4278, 0.0625], ["O", 0.4543, 0.0746, 0.2298], ["O", 0.3598, 0.2768, 0.0126], ["O", 0.7649, 0.6909, 0.4114], ["Sc", 0.9935, 0.2506, 0.7303], ["Sc", 0.7081, 0.2418, 0.8309], ["Sc", 0.7773, 0.4168, 0.5587], ["Al", 0.0818, 0.6322, 0.4229], ["O", 0.5428, 0.8581, 0.7764], ["O", 0.7141, 0.5706, 0.1506], ["O", 0.8992, 0.7617, 0.1256], ["Sc", 0.0276, 0.0324, 0.4739], ["O", 0.8643, 0.5177, 0.964], ["Sc", 0.5267, 0.8989, 0.1426], ["Sc", 0.5215, 0.5476, 0.1552], ["O", 0.2051, 0.7268, 0.3669], ["O", 0.7335, 0.1467, 0.4516], ["O", 0.5509, 0.7205, 0.0665], ["O", 0.2636, 0.7101, 0.8914], ["O", 0.303, 0.9075, 0.7601], ["O", 0.7151, 0.91, 0.0611], ["O", 0.5265, 0.692, 0.5675], ["O", 0.2247, 0.2627, 0.2979], ["Sc", 0.5912, 0.0665, 0.364], ["Sc", 0.4272, 0.8524, 0.6201], ["O", 0.5968, 0.3986, 0.0379], ["O", 0.8009, 0.7215, 0.8485], ["O", 0.088, 0.3473, 0.8716], ["O", 0.4204, 0.8243, 0.2889], ["Sc", 0.5224, 0.2197, 0.123], ["O", 0.3293, 0.4649, 0.7826], ["Sc", 0.2042, 0.1987, 0.924], ["Sc", 0.4903, 0.2294, 0.6414], ["O", 0.4156, 0.9139, 0.988], ["Sc", 0.0567, 0.6753, 0.141], ["O", 0.8124, 0.8573, 0.6324], ["O", 0.8359, 0.3547, 0.727], ["O", 0.9902, 0.1733, 0.3482], ["Sc", 0.9884, 0.3733, 0.0274], ["Sc", 0.7786, 0.0892, 0.0303], ["O", 0.1872, 0.9906, 0.3102], ["O", 0.6121, 0.1147, 0.7075], ["Sc", 0.9584, 0.9699, 0.7641], ["O", 0.9987, 0.6869, 0.5467], ["Sc", 0.8212, 0.2552, 0.3178], ["O", 0.0876, 0.923, 0.6214], ["O", 0.3678, 0.5259, 0.0397], ["O", 0.0992, 0.1092, 0.7919], ["O", 0.0947, 0.3496, 0.6169], ["O", 0.0841, 0.5842, 0.7646], ["Sc", 0.5136, 0.393, 0.4023], ["Sc", 0.8879, 0.5622, 0.7898], ["Sc", 0.2714, 0.3731, 0.1496], ["Sc", 0.4486, 0.7356, 0.9129], ["O", 0.8099, 0.2828, 0.9841], ["Al", 0.2585, 0.8478, 0.2726], ["Sc", 0.8396, 0.9035, 0.2251], ["O", 0.0583, 0.8508, 0.8598], ["O", 0.697, 0.4044, 0.3663], ["O", 0.1179, 0.5139, 0.072], ["Sc", 0.3454, 0.6255, 0.4433], ["Sc", 0.5114, 0.5161, 0.667], ["O", 0.4731, 0.207, 0.4505], ["Sc", 0.0938, 0.3169, 0.434], ["O", 0.8306, 0.0845, 0.846], ["O", 0.1759, 0.1537, 0.5128]]}, "run_times": ["r²SCAN and HSE06 on the channel's crystal in our DFT code (8 atoms): 46 s on 16 vCPUs (Intel Xeon).", "melt and quench of the insulator on the channel with PET-MAD, 10 runs (235 atoms): 627 to 3,655 s each on 16 vCPUs (AMD EPYC, Intel Xeon).", "r²SCAN relaxation of the stack in our DFT code, 10 runs (235 atoms): 264 to 605 s each on 16 vCPUs (Intel Xeon).", "melt, quench and vibrations of the glass with PET-MAD, on its energy's gradient, 6 runs (105 atoms): 2,249 to 2,988 s each on 4 vCPUs (Intel Xeon).", "r²SCAN relaxation of the glass in our DFT code, 6 runs (105 atoms): 82 to 464 s each on 16 vCPUs (AMD EPYC, Intel Xeon).", "levels of the glass in our DFT code, once with HSE06 and twice with dielectric-dependent PBE0, 6 runs (105 atoms): 220 to 344 s each on 16 vCPUs (AMD EPYC)."]}